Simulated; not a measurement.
{"formula": "LaH3", "space_group": "Fm-3m", "property": "Seebeck coefficient against doping and temperature", "of": {"carriers": "holes"}, "method": {"name": "Boltzmann equation at a constant relaxation time, on HSE06's bands with spin–orbit coupling, as our own script fitted them to its levels and r²SCAN's", "program": "The DFT code and BoltzTraP2 26.3.1", "known_error": "In our tests on five undoped semimetals at 300 K, it had the wrong sign in two, and missed the measured coefficients by 8 to 79 μV/K, while it gave another, Fe₂VAl, a false gap of about 1 eV. In later tests with the DFT code on ScAs and WSi₂, whose bands overlap by over 1 eV, it had the right signs, and missed their small coefficients by up to 7 μV/K. In our tests on 16 doped crystals with gaps under 1 eV in r²SCAN, it missed 66 measured coefficients by 20 μV/K in the median, and nine in ten by under 70."}, "notes": ["BoltzTraP2 interpolated the bands from 135 k-points that symmetry leaves distinct, and misses further points near the edges by about 1 meV.", "Each mass is that of one parabolic band with as many holes and the same conductivity or Seebeck coefficient. Those are of the holes alone, and count the undoped crystal's own among them.", "While one sign of carrier conducts, the coefficient depends on how the relaxation time changes with energy, and not on its length. The second set of values has scattering in proportion to the density of states, which in doped crystals missed measurements by more, nearly always falling short, and sometimes had the wrong sign.", "Doping only moves the Fermi level in the static crystal's bands, which is crude at 10²¹ per cm³. Phonon drag and polarons are left out, and whether the crystal can be so doped or so heated isn't calculated."], "caution": "Some of these results are doubtful; see the notes after them.", "values": {"net_doping_per_cm3": [1e+18, 1e+19, 1e+20, 1e+21], "seebeck_coefficient_microvolt_per_K": {"300 K": [301, 149, 38, null], "600 K": [43, 159, 74, null], "900 K": [2, 53, 102, null]}, "seebeck_coefficient_with_scattering_by_density_of_states_microvolt_per_K": {"300 K": [280, 115, 23, null], "600 K": [215, 170, 47, null], "900 K": [168, 157, 71, null]}, "conductivity_over_relaxation_time_1e18_per_ohm_m_s": {"300 K": [0.11, 1.0, 9.7, null], "600 K": [0.75, 1.2, 9.6, null], "900 K": [2.6, 2.9, 9.6, null]}, "undoped_seebeck_coefficient_microvolt_per_K": {"300 K": 48, "600 K": 17, "900 K": -5}, "undoped_seebeck_coefficient_with_scattering_by_density_of_states_microvolt_per_K": {"300 K": 358, "600 K": 219, "900 K": 170}, "undoped_conductivity_over_relaxation_time_1e18_per_ohm_m_s": {"300 K": 0.035, "600 K": 0.73, "900 K": 2.6}, "undoped_carriers_of_each_sign_per_cm3": {"300 K": 2.2e+17, "600 K": 4.9e+18, "900 K": 1.8e+19}, "fermi_level_below_the_valence_band_top_eV": {"300 K": [-0.03, 0.05, 0.27, null], "600 K": [-0.03, 0.02, 0.27, null], "900 K": [0.02, 0.04, 0.26, null]}, "conductivity_mass_in_electron_masses": {"300 K": [0.28, 0.28, 0.29, null], "600 K": [0.28, 0.28, 0.29, null], "900 K": [0.29, 0.29, 0.3, null]}, "seebeck_mass_in_electron_masses": {"300 K": [0.28, 0.28, 0.27, null], "600 K": [0.28, 0.28, 0.28, null], "900 K": [0.28, 0.28, 0.28, null]}, "highest_power_factor_over_relaxation_time_1e10_W_per_m_K2_s": {"300 K": 2.2, "600 K": 5.9, "900 K": 10}, "doping_at_that_power_factor_per_cm3": {"300 K": 1e+19, "600 K": 4e+19, "900 K": 1e+20}, "seebeck_coefficient_at_that_power_factor_microvolt_per_K": {"300 K": 128, "600 K": 116, "900 K": 98}, "with_a_coefficient_of_at_least_100_microvolt_per_K": {"highest_power_factor_over_relaxation_time_1e10_W_per_m_K2_s": {"900 K": 10}, "doping_at_that_power_factor_per_cm3": {"900 K": 1e+20}, "seebeck_coefficient_at_that_power_factor_microvolt_per_K": {"900 K": 100}}, "gap_of_these_bands_eV": 0.21}, "structure": {"cell": {"a": 5.572}, "sites": [["La", "4a", 0, 0, 0], ["H", "4b", 0.5, 0.5, 0.5], ["H", "8c", 0.25, 0.25, 0.25]], "relaxed_in": "r²SCAN", "starting_structure": "a calculated one from the Materials Project"}, "ground_state": {"method": "r²SCAN", "program": "dft", "energy_above_hull_meV_per_atom": 0, "magnetic_order": "none"}, "notes_on_the_results": {"notes": ["The bands are r²SCAN's, corrected by a fit to HSE06's own levels at 64 k-points. Near the edges the fit misses a point that is left out of it by about 3 meV, on average.", "The bands have a gap of 0.21 eV, against a gap of 0.09 eV in r²SCAN with spin–orbit coupling. HSE06 places f bands only roughly, so these results would be unreliable if the narrow f bands of La lay near a band edge, which this calculation doesn't tell.", "Within 0.3 eV of their top, the valence bands have maxima at Γ (one valley).", "The undoped crystal's own electrons and holes change the coefficient by 10 μV/K or more up to 10¹⁸ per cm³ at 300 K, up to 10¹⁹ at 600 K and up to 10¹⁹ at 900 K, and the second set's often at heavier doping and lower temperature too. Those values hang on the gap, and on giving electrons and holes the same relaxation time.", "The undoped values hang on the gap, and the coefficient above all on the assumption that electrons and holes have the same relaxation time. At 900 K the two sets disagree even in its sign, so the bands alone don't settle it.", "A null Seebeck coefficient at one doping is where the Fermi level would lie over 0.5 eV beyond the gap, which wasn't calculated.", "The highest power factor is sought among the dopings of 10¹⁷ to 10²¹ per cm³ that give the coefficient the carriers' own sign, and leave the Fermi level within 0.5 eV of the gap. At 900 K its coefficient is under 100 μV/K in size, so the carriers' own conduction of heat would leave a poor thermoelectric.", "The remaining notes are on the crystal's structure and ground state.", "In r²SCAN, a gap as narrow as this crystal's is often half the real one, or less."]}, "run_times": {"this_property": ["r²SCAN+SOC single point with band energies, 4 runs (4 atoms, 432 k-points): from 5 s (bands at 16 k-points) to 8 s (bands at 85 k-points) on 4 vCPUs (AMD EPYC), summing to 25 s.", "Gaussian-process model of a hybrid's correction to the bands, 3 runs: 1 to 2 s each on 4 vCPUs (AMD EPYC), summing to 4 s.", "HSE06+SOC single point with band energies, 2 runs (4 atoms, 6×6×6 k-mesh, light settings): 11 s (bands at 20 k-points) and 18 s (bands at 28 k-points) on 16 vCPUs (AMD EPYC).", "BoltzTraP2, band interpolation and Boltzmann transport (4 atoms, 4 bands, 135 irreducible k-points): 7 s on 4 vCPUs (AMD EPYC).", "BoltzTraP2, band interpolation and search for valleys (4 atoms, 4 bands, 135 irreducible k-points): 5 s on 4 vCPUs (AMD EPYC).", "Together these used 10 vCPU-minutes."]}}